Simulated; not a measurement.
{"formula": "CaCl2·6H2O", "space_group": "P321", "property": "orbital make-up of the electronic states", "method": {"name": "r²SCAN+rVV10, with Löwdin's projections of the states", "program": "our DFT code", "known_error": "In our tests on 61 crystals, our DFT code and VASP agreed within 0.05 eV on a centre and 1 point on a share nine times in ten, but another choice of orbitals often changes a share by 10 to 60% of itself, and typically moves a centre by 0.1 eV, or by 0.3 for an early metal's d and 0.7 for a metal's p."}, "notes": ["Our DFT code projects the states on free atoms' orbitals, made orthogonal by Löwdin's method, and our own script averages over energy, so counts and shares are approximate.", "A shell's centre is the mean energy of the middle 80% of its filled states, over all its element's atoms, and its marks are the means around their 10% and 90% points. Its count includes its share of the bonds, so a formally empty shell has one too.", "What a shell has below the lowest energy that is counted, as in the 2s bands of N, O and F, is left out, so its count can be short.", "Energies are from the valence-band top, and states are counted down to −12 eV. A shell may have gaps between its marks, so its centre is a mean and needn't be a level. Weight in a distant band can pull a mark far out, and the centre too.", "The shares of the highest filled and the lowest empty state are means over any states that are degenerate with them. Those within 0.3 eV can differ, since a flatter band nearby can outweigh that state.", "The empty d shell of Ca is projected on for the shares, and not for the counts.", "The d shell of Ca is wide enough to take in part of the neighbours' states, so its weight in the filled states can be too high.", "The remaining notes are on the crystal's structure and ground state.", "The gap in r²SCAN+rVV10 is typically 20 to 30% too narrow, by our tests."], "caution": "Some of these results are doubtful; see the notes after them.", "structure": {"cell": {"a": 7.796, "c": 3.835}, "sites": [["Ca", "1a", 0, 0, 0], ["O", "3e", 0.3126, 0, 0], ["O", "3f", 0.7867, 0, 0.5], ["H", "6g", 0.0997, 0.4374, 0.8975], ["H", "6g", 0.1137, 0.7674, 0.4731], ["Cl", "2d", "1/3", "2/3", 0.5659]], "relaxed_in": "r²SCAN+rVV10", "starting_structure": "a measured one from the Crystallography Open Database"}, "values": {"filled_shells": {"O 2p": {"electrons_per_atom": 5.1, "centre_eV": -3.77, "lower_mark_eV": -7.3, "upper_mark_eV": -1.0}, "H 1s": {"electrons_per_atom": 0.4, "centre_eV": -6.58, "lower_mark_eV": -7.6, "upper_mark_eV": -3.3}, "Cl 3p": {"electrons_per_atom": 5.6, "centre_eV": -0.73, "lower_mark_eV": -1.9, "upper_mark_eV": -0.3}}, "shares_within_0.3_eV_of_the_valence_band_top_percent": {"Cl 3p": 90, "O 2p": 9, "H 1s": 1}, "shares_within_0.3_eV_of_the_conduction_band_bottom_percent": {"H 1s": 46, "O 2p": 3, "Cl 3p": 1, "Ca 3d": 1, "the rest": 49}, "shares_of_the_highest_filled_state_percent": {"Cl 3p": 91, "O 2p": 9}, "shares_of_the_lowest_empty_state_percent": {"H 1s": 45, "O 2p": 2, "Ca 3d": 1, "the rest": 52}}, "ground_state": {"method": "r²SCAN+rVV10", "program": "our DFT code", "energy_above_hull_meV_per_atom": 0, "magnetic_order": "none"}, "notes_on_the_results": {"notes": ["The rest of the states lies in shells that aren't named, such as most elements' outer s, or in no orbital, as between the atoms. At the conduction-band bottom it is so large that the named shells are a poor description. Most metals' empty p shells aren't projected on, so their neighbours' counts and shares take in part of that weight."]}, "run_times": {"this_property": ["Our DFT code, r²SCAN+rVV10 single point with density of states, 2 runs (21 atoms, 112 k-points, 960-point k-mesh for the density of states): 16 to 19 s each on 16 vCPUs (AMD EPYC).", "Of these, the runs added for the analysis of the shells (methods run: r²SCAN+rVV10) used 4.3 vCPU-minutes.", "Of these, the runs added for the analysis of the band edges (methods run: r²SCAN+rVV10) used 5.1 vCPU-minutes.", "A calculation may also rest on runs that weren't added for it."]}}